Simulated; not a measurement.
{"formula": "Bi", "space_group": "C2/m", "property": "relaxed structure and formation energy", "method": {"name": "r²SCAN+rVV10", "program": "dft", "known_error": "On elements in our tests, it missed measured volumes by 1.5% on average. Its competing phases and elements may have used one too. Put on one zero, their energies agreed within 0.13 meV per atom in nine of ten, but about one magnetic run in fifty ended in another state."}, "notes": ["DFT took every step of the relaxation. No distortion of lower symmetry was looked for, except any that an order of spins or orbitals brings, so the crystal may be unstable against one.", "The values with spin–orbit coupling rest on a further run, with no atom moved. All the others leave it out.", "The hull is built from a list of measured and predicted phases of these elements, in the same method. Most of those were relaxed by a learned potential and then loosely by DFT, which in a few left the potential's cell as it was.", "Without spin–orbit coupling, which lowers free atoms of Tl, Pb, Bi and Po, the cohesive energy is too high.", "The states at the Fermi level are averaged over about 0.1 eV.", "The formation energy is relative to rhombohedral Bi."], "caution": "Some of these results are doubtful; see the notes after them.", "values": {"formation_energy_eV_per_atom": 0.066, "energy_above_hull_meV_per_atom": 66, "cohesive_energy_eV_per_atom": 2.48, "band_gap_eV": 0.0, "states_at_fermi_level_per_eV_per_atom": 0.51, "unenhanced_sommerfeld_coefficient_mJ_per_K2_per_mol_of_atoms": 1.2, "density_g_per_cm3": 10.47, "volume_Å3_per_atom": 33.15, "magnetic_order": "none", "formation_energy_with_spin_orbit_eV_per_atom": 0.068, "band_gap_with_spin_orbit_eV": 0.0, "states_at_fermi_level_with_spin_orbit_per_eV_per_atom": 0.46, "dimensions_of_bonding": 3, "is_polar": false, "nearest_neighbours_Å": {"Bi–Bi": 3.1}, "neighbours": {"Bi": "6 Bi at 3.10 to 3.58 Å"}, "lower_form_from_a_second_start": {"space_group": "Pm-3m", "cell": {"a": 3.233}, "sites": [["Bi", "1a", 0, 0, 0]]}}, "measured": ["Measured on Bi (R-3m): Sommerfeld coefficient 0.008 mJ/(K²·mol of atoms).", "Measured on Bi (phase not stated): band gap 0.8 eV (monolayer, planar honeycomb bonded to SiC(0001), topologically nontrivial gap).", "Measured on Bi (R-3m): cohesive energy 209.6 kJ/mol (sublimation enthalpy at 298 K).", "Measured on Bi (R-3m): cohesive energy 210 kJ/mol (atomization enthalpy at 0 K).", "Measured on Bi (R-3m): cohesive energy 50 kcal/mol (298 K).", "Measured on Bi (A7, R-3m): density 9.8 g/cm³ (293 K).", "Measured on Bi (R-3m): density 9747 kg/m³, or 9.747 g/cm³.", "Measured on Bi (native bismuth, R-3m): density 9.8 g/cm³.", "Measured on Bi (R-3m): volume 35.38 Å³/atom (diffraction).", "Measured on Bi (R-3m): volume 35.39 Å³/atom (diffraction)."], "structure": {"cell": {"a": 6.79, "b": 6.233, "c": 3.318, "beta": 109.23}, "sites": [["Bi", "4i", 0.2411, 0, 0.1223]], "relaxed_in": "r²SCAN+rVV10", "before_relaxation": {"source": "a calculated one from the Materials Project", "space_group": "C2/m", "cell": {"a": 6.977, "b": 6.265, "c": 3.359, "beta": 112.04}, "sites": [["Bi", "4i", 0.2469, 0, 0.1426]]}}, "notes_on_the_results": {"notes": ["Started from a learned potential's guess instead, DFT relaxes the crystal into another form, with space group Pm-3m and 33.80 Å³ per atom, which is 13 meV per atom lower.", "Neighbours in that form: Bi has 6 Bi at 3.23 Å [octahedron].", "The other values and the later notes are of the crystal, and not of that form.", "Another structure of this formula, a measured one (COD 9009658) in space group R-3m, lies 66 meV per atom below the crystal. That structure has a formation energy of 0.000 eV per atom and 35.3 Å³ per atom, and is listed with 2 atoms in its primitive cell. On its own mesh of k-points, that structure's gap is zero in r²SCAN+rVV10.", "No moments survive from a start with parallel spins."]}, "run_times": {"relaxation_and_ground_state": ["r²SCAN+rVV10 single point, 2 runs (2 atoms, spin-polarised): 5 s (120 k-points) and 6 s (128 k-points) on 4 vCPUs (AMD EPYC).", "r²SCAN+rVV10 relaxation, 5 runs (2 atoms): from 10 s (1,296 k-points, 5 steps) to 26 s (3,564 k-points, 10 steps) on 16 vCPUs (AMD EPYC), summing to 75 s.", "r²SCAN+rVV10 relaxation (2 atoms, 540 k-points, 5 steps): 10 s on 4 vCPUs (AMD EPYC).", "r²SCAN+rVV10 single point with band energies (2 atoms, 726 k-points, bands at 945 k-points): 11 s on 4 vCPUs (AMD EPYC).", "r²SCAN+rVV10 single point with density of states (2 atoms, 2,187 k-points): 6 s on 16 vCPUs (AMD EPYC).", "r²SCAN+rVV10+SOC single point with density of states (2 atoms, 2,187 k-points): 26 s on 16 vCPUs (AMD EPYC).", "Together these used 31 vCPU-minutes."]}}